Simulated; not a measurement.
{"formula": "Cs2LiVCl6", "space_group": "P-3m1", "property": "orbital make-up of the electronic states", "method": {"name": "r²SCAN+U+rVV10 (U = 1 eV on V), with Löwdin's projections of the states", "program": "our DFT code", "known_error": "In our tests on eleven compounds of Cr to Ni, VASP's U, which acts on other orbitals than our DFT code's, gave the d states 1 to 9 points more of the valence edge, in one made the lowest empty state another band's, and moved the d states' centre up by up to 0.4 eV and the anion's p down by up to 0.6 in the five where those were compared, while another choice of orbitals often changes a share by 10 to 60% of itself."}, "notes": ["Our DFT code projects the states on free atoms' orbitals, made orthogonal by Löwdin's method, and our own script averages over energy, so counts and shares are approximate.", "A shell's centre is the mean energy of the middle 80% of its filled states, over all its element's atoms, and its marks are the means around their 10% and 90% points. Its count includes its share of the bonds, so a formally empty shell has one too.", "Energies are from the valence-band top, and states are counted down to −17 eV. A shell may have gaps between its marks, so its centre is a mean and needn't be a level. Weight in a distant band can pull a mark far out, and the centre too.", "The U lowers the filled states of the shell that it acts on and raises the empty ones, so these figures depend on its size.", "The shares of the highest filled and the lowest empty state are means over any states that are degenerate with them. Those within 0.3 eV can differ, since a flatter band nearby can outweigh that state.", "The rest of the states lies in shells that aren't named, such as most elements' outer s, or in no orbital, as between the atoms. Most metals' empty p shells aren't projected on, so their neighbours' counts and shares take in part of that weight.", "The empty d shell of Cs isn't projected on, so the other atoms' shares take in part of that weight.", "These states are calculated without spin–orbit coupling, which would split Cs 5p.", "The remaining notes are on the crystal's structure and ground state.", "In our tests on five chlorides and bromides, the gap in r²SCAN with a U was up to 1.5 eV too narrow.", "r²SCAN+U+rVV10 can choose the wrong magnetic order, or give one to a crystal that really has none."], "caution": "The crystal's structure or ground state is in some doubt; see the notes after the results.", "values": {"filled_shells": {"Cs 5p": {"electrons_per_atom": 6.0, "centre_eV": -6.63, "lower_mark_eV": -6.7, "upper_mark_eV": -6.2}, "V 3d": {"electrons_per_atom": 3.4, "centre_eV": -1.78, "lower_mark_eV": -4.7, "upper_mark_eV": 0.0}, "Cl 3p": {"electrons_per_atom": 5.6, "centre_eV": -2.14, "lower_mark_eV": -3.5, "upper_mark_eV": -1.1}}, "shares_within_0.3_eV_of_the_valence_band_top_percent": {"V 3d": 67, "Cl 3p": 31, "the rest": 2}, "shares_within_0.3_eV_of_the_conduction_band_bottom_percent": {"V 3d": 86, "Cl 3p": 13, "the rest": 2}, "shares_of_the_highest_filled_state_percent": {"V 3d": 66, "Cl 3p": 33, "the rest": 1}, "shares_of_the_lowest_empty_state_percent": {"V 3d": 85, "Cl 3p": 13, "the rest": 2}}, "structure": {"cell": {"a": 7.132, "c": 5.997}, "sites": [["Cs", "2d", "1/3", "2/3", 0.2432], ["Li", "1a", 0, 0, 0], ["V", "1b", 0, 0, 0.5], ["Cl", "6i", 0.157, 0.843, 0.7346]], "relaxed_in": "r²SCAN+U+rVV10 (U = 1 eV on V)", "starting_structure": "a calculated one, made by putting other elements into a structure from the Materials Project or the Crystallography Open Database and relaxing it with the learned potential PET-OMat"}, "ground_state": {"method": "r²SCAN+U+rVV10", "program": "our DFT code", "energy_above_hull_meV_per_atom": 0, "magnetic_order": "antiferromagnetic"}, "notes_on_the_results": {"notes": ["The highest energy at which Cs 5p holds most of the states is −6.49 eV, and the next band begins 2.25 eV above that.", "The remaining notes are on the crystal's structure and ground state.", "The electrons with a U may settle in several states, and this is the lowest that a search found in this cell."]}, "run_times": {"this_property": ["Our DFT code, r²SCAN+U+rVV10 single point with density of states (20 atoms, 36 k-points, 441-point k-mesh for the density of states, spin-polarised): 4.5 min on 16 vCPUs (AMD EPYC)."]}}